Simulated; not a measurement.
{"formula": "Sc2TiTe4", "space_group": "C2/m", "property": "magnetic ground state among collinear orders", "method": {"name": "r²SCAN+rVV10", "program": "dft", "known_error": "On insulators without a U in our tests, it told rightly whether a magnet has a net moment or is an antiferromagnet in 124 of 135, missed measured ordered moments by 0.4 μB on average, and gave an order to 9 of 22 that really have none. Its competing phases and elements may have used any of our builds. Put on one zero, their energies agreed within 0.13 meV per atom in nine of ten, but about one magnetic run in fifty ended in another state."}, "notes": ["The moments are spins alone, and a site's is that within a sphere whose radius is about 0.4 of its atom's shortest bond.", "The values with spin–orbit coupling rest on a further run, with no atom moved and the spins started along c. All the others leave it out."], "caution": "Some of these results are doubtful; see the notes after them.", "structure": {"cell": {"a": 14.997, "b": 4.091, "c": 7.177, "beta": 118.82}, "sites": [["Sc", "4i", 0.2525, 0, 0.2341], ["Ti", "2a", 0, 0, 0], ["Te", "4i", 0.1157, 0, 0.7817], ["Te", "4i", 0.3745, 0, 0.7077]], "relaxed_in": "r²SCAN+rVV10", "starting_structure": "a calculated one from the Alexandria database"}, "values": {"magnetic_order": "antiferromagnetic", "kind_of_order_is_decided_in_this_method": true, "net_moment_μB_per_formula_unit": 0.0, "site_moments_μB": {"Sc": [0.04, -0.04], "Ti": [1.28, -1.28]}, "with_spin_orbit": {"sizes_of_spin_moments_μB": {"Ti": 1.28}}, "without_it_on_the_same_k_points": {"sizes_of_spin_moments_μB": {"Ti": 1.28}}, "list_of_orders": [{"order": "the ground state's order (spins opposed in all of the Ti–Ti pairs at 4.09 Å, none at 7.20 Å and half at 7.74 Å)", "energy_meV_per_magnetic_atom": -38}, {"order": "spins opposed in all of the Ti–Ti pairs at 4.09 Å, half at 7.20 Å and half at 7.74 Å", "energy_meV_per_magnetic_atom": -35}, {"order": "spins opposed in all of the Ti–Ti pairs at 4.09 Å, all at 7.20 Å and half at 7.74 Å", "energy_meV_per_magnetic_atom": -33}, {"order": "spins opposed in none of the Ti–Ti pairs at 4.09 Å, all at 7.20 Å and all at 7.74 Å", "energy_meV_per_magnetic_atom": -7.5}, {"order": "parallel spins", "energy_meV_per_magnetic_atom": 0}]}, "ground_state": {"method": "r²SCAN+rVV10", "program": "dft", "energy_above_hull_meV_per_atom": 0}, "notes_on_the_results": {"notes": ["By their coarse meshes of k-points, the list's energies can be several meV off.", "Spins are opposed in all of the Ti–Ti pairs at 4.09 Å. The spins form alternating (110) layers, 3.9 Å apart.", "This is the lowest state found from eight collinear starts. The list's distances and energies, per Ti, are from rougher runs with fewer k-points, on the structure relaxed from parallel spins. With the two compared states relaxed and with the full k-points, this state lies 44 meV per Ti below parallel spins. The list leaves out further states, from −0.3 up.", "Calculated moments can open a gap as narrow as this crystal's in one that is really a metal, as r²SCAN's do in TaSe₂, though a real gap may also be wider."]}}